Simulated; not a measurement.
{"formula": "YTiCo11", "space_group": "Imm2", "property": "plasma frequency and Fermi velocity", "method": {"name": "r²SCAN", "program": "The DFT code and BoltzTraP2 26.3.1", "known_error": "In our tests on 28 metals, its plasma frequencies missed the measured ones by 13% in the median and were mostly too high, most of all in the magnets Fe and FeSn, at 1.7 and 2.6 times the measured."}, "notes": ["BoltzTraP2 interpolated the bands from 1462 irreducible k-points. The sums over the Fermi surface are at 300 K, without spin–orbit coupling. The plasma frequency is Drude's, unscreened. All electrons are taken to have one mean free path λ, which isn't calculated. Correlations that make electrons heavier are left out.", "These are the figures of the magnetic order that is given, and can change much with that order.", "The remaining notes are on the crystal's structure and ground state.", "r²SCAN puts the magnetic metals Cr, Fe and Co too low in energy beside many of their compounds, so one that has been made can seem unstable, most of all where that element is among its competing phases.", "r²SCAN can give a metal moments that are too large, or that the real one lacks, and can choose the wrong order."], "values": {"plasma_frequency_eV": 3.04, "rms_fermi_velocity_1e5_m_per_s": 2.5, "resistivity_times_mean_free_path_1e-16_ohm_m2": 16.5, "lowest_plasma_frequency_eV": 2.95, "highest_plasma_frequency_eV": 3.11, "resistivity_times_mean_free_path_along_best_axis_1e-16_ohm_m2": 15.4, "resistivity_times_mean_free_path_along_worst_axis_1e-16_ohm_m2": 17.2, "spin_polarisation_of_current_percent": 65}, "structure": {"cell": {"a": 4.631, "b": 8.353, "c": 8.349}, "sites": [["Y", "2a", 0, 0, 0], ["Ti", "2a", 0, 0, 0.3751], ["Co", "2a", 0, 0, 0.6555], ["Co", "2b", 0, 0.5, 0.2743], ["Co", "2b", 0, 0.5, 0.7274], ["Co", "4d", 0, 0.2767, 0.5069], ["Co", "4d", 0, 0.3597, 0.0064], ["Co", "8e", 0.2478, 0.2456, 0.7534]], "relaxed_in": "r²SCAN", "starting_structure": "a calculated one from the Materials Project"}, "ground_state": {"method": "r²SCAN", "program": "dft", "energy_above_hull_meV_per_atom": 12, "magnetic_order": "ferrimagnetic"}, "notes_on_the_results": {"notes": ["The plasma frequency is 3.11 eV along c, 3.08 along a and 2.95 along b, with a root mean square of 3.04.", "The resistivity times λ is 15.4 × 10⁻¹⁶ Ω m² along c, 17.1 along a and 17.2 along b, with a harmonic mean of 16.5.", "The mean plasma frequency is 2.77 eV for the majority spin and 1.27 eV for the minority spin, which add in squares. In these sums the two spins have 0.22 and 0.48 states per eV and atom, with root-mean-square velocities of 4.04 and 1.26 × 10⁵ m/s. With one relaxation time, the current's spin polarisation is 65%, in favour of the majority spin."]}, "run_times": {"this_property": ["r²SCAN single point with band energies, 12 runs (13 atoms, 540 k-points, spin-polarised): from 35 s (bands at 89 k-points) to 2.1 min (bands at 293 k-points) on 16 vCPUs (AMD EPYC), summing to 13 min.", "BoltzTraP2, band interpolation and Boltzmann transport, 4 runs (13 atoms): from 9 s (19 bands, 206 irreducible k-points) to 17 s (19 bands, 1,462 irreducible k-points) on 4 vCPUs (Intel Xeon), summing to 46 s.", "Together these used 3.5 vCPU-hours."]}}